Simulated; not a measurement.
{"material": "amorphous Zr₃₆Hf₃₅Al₂₉ oxide", "nominal_atomic_percent": {"Al": 10.16, "Hf": 12.26, "O": 64.97, "Zr": 12.61}, "how_its_cells_were_made": "The learned potential PET-MAD-S 1.6 cooled 6 melts of about 98 atoms (starting temperature 4100 to 4500 K) at 91 to 98 K/ps, with its pressure corrected to DFT's, to 45% of their starting temperature, and then to 300 K in a few ps. VASP, in r²SCAN+rVV10 without spin, then relaxed each glass's atoms and volume at 0 K. Springs kept the hot anions from pairing. So fast a quench leaves more disorder than a real glass has, and the composition may really crystallise or unmix.", "cells": 6, "density": {"method": "The volume that VASP's r²SCAN+rVV10 gave after the learned potential's quench.", "known_error": "It was 4% from the measured density (root mean square) in 45 oxide glasses and dense films.", "g_per_cm3": 6.53}, "thermal_conductivity": {"method": "Calculated by the harmonic theory of Allen and Feldman, in r²SCAN+rVV10 without spin, by our plane-wave PAW DFT code. That relaxed each cell's atoms again at its volume, to 0.003 eV/Å, and found its force constants by perturbation theory, at 500 eV and Γ. They were interpolated to 4×4×4 wavevectors, with the long-ranged forces of the Born charges. A mode's diffusivity sums its couplings to the others by the heat flux, and we gave that sum's delta function a Gaussian's standard deviation of 1.2 to 1.3 meV, which is four spacings of the lower half of the modes. The modes have Bose–Einstein statistics, and the structure is frozen at every temperature. Anharmonicity, the long free paths of sound waves, any electrons' heat and a film's interfaces are left out.", "known_error": "It usually reads low, and it failed its check on films. For about 55 bulk oxide glasses at room temperature, it gave a median 0.8 of the measured value, and 0.65 to 1.1 for eight in ten. About a quarter of those were measured as diffusivities, which we multiplied by our own heat capacities. For 19 oxide and nitride films the median was 0.8 too, but that range was 0.5 to 1.6, and it predicted the changes between one laboratory's films no better than assuming none. In–Zn and In–Ga–Zn oxides read 0.45 to 0.75, and no oxide of Hf or Zr could be checked. Other temperatures are nearly unchecked, and the cold values can be much lower still, as Si₃N₄'s was at 100 K.", "numerical_tests": "In tests on three to fourteen oxide cells each, other k-points, a higher cutoff or HSE06 moved the value at 300 K by under 2%. Twice the atoms moved Al₂O₃'s by 2%, and SiO₂'s by −1 ± 8%. VASP's force constants, with our own sum, agreed within 3% in two cells.", "cautions": ["Some of these results are doubtful; see the notes after them."], "at_300_k_w_per_m_k": 0.933, "its_standard_error_over_the_cells": 0.02, "by_cell_at_300_k_w_per_m_k": {"1": 0.987, "2": 0.902, "3": 0.866, "4": 0.918, "5": 0.952, "6": 0.972}, "thermal_diffusivity_at_300_k_mm2_per_s": 0.365, "by_temperature_w_per_m_k": {"100 K": 0.41, "150 K": 0.6, "200 K": 0.746, "250 K": 0.855, "300 K": 0.933, "400 K": 1.03, "500 K": 1.09, "600 K": 1.12}, "notes_on_the_results": {"cautions": ["In cells 2 and 6, some interpolated modes away from Γ are imaginary, and are left out."]}}, "minimum_thermal_conductivity": {"method": "Cahill and Pohl's formula, for comparison, with the speeds of sound from Voigt's averages of VASP's r²SCAN+rVV10 elastic constants. For those a learned potential proposed how the ions follow a strain.", "known_error": "For about 75 oxides and nitrides, the value at 300 K was a median 1.0 times the measured one, and 0.7 to 1.6 for eight in ten. Such cells' Young's moduli average about a fifth under the measured ones, so the speeds are probably a tenth low.", "longitudinal_and_transverse_speeds_km_per_s": [5.62, 2.93], "at_300_k_w_per_m_k": 1.1, "at_high_temperature_w_per_m_k": 1.2}, "thermodynamics": {"method": "Our harmonic sums over the same r²SCAN+rVV10 modes of our DFT code, at constant volume.", "known_error": "They weren't checked against measurements. They leave out anharmonicity, expansion, the glass transition and the configurational entropy.", "heat_capacity_j_per_g_k": {"100 K": 0.145, "150 K": 0.229, "200 K": 0.298, "250 K": 0.351, "300 K": 0.391, "400 K": 0.442, "500 K": 0.471, "600 K": 0.489}, "vibrational_entropy_at_300_k_j_per_k_and_mole_of_atoms": 17.8, "zero_point_energy_mev_per_atom": 73.7}, "vibrations": {"method": "Our sums over the same harmonic r²SCAN+rVV10 modes and Allen–Feldman diffusivities of our DFT code, with the cells pooled. A participation ratio is 1 where all atoms share a mode's energy equally.", "known_error": "They weren't checked against measurements. In four cells of various glasses, VASP's wavenumbers agreed within about 5 cm⁻¹ (root mean square). So small a cell describes the lowest band poorly, and overstates a localised mode's participation ratio.", "columns": ["per cent of the modes", "their mean diffusivity in mm²/s", "per cent of the conductivity at 300 K", "their mean participation ratio at Γ", "per cent of the infrared intensity at Γ, by the Born charges of every cell"], "by_wavenumber_per_cm": {"0 to 50": [1.1, 1.111, 4.5, 0.14, 0.1], "50 to 100": [5.6, 0.537, 11.2, 0.19, 0.8], "100 to 150": [8.0, 0.411, 12.0, 0.23, 1.4], "150 to 200": [7.9, 0.384, 10.7, 0.33, 3.2], "200 to 250": [7.9, 0.36, 9.7, 0.4, 6.0], "250 to 300": [7.8, 0.343, 8.7, 0.42, 10.2], "300 to 350": [7.5, 0.34, 7.9, 0.44, 11.4], "350 to 400": [7.3, 0.334, 7.0, 0.42, 10.6], "400 to 450": [7.3, 0.321, 6.3, 0.4, 10.6], "450 to 500": [7.3, 0.321, 5.8, 0.38, 10.4], "500 to 550": [6.9, 0.311, 4.9, 0.36, 9.9], "550 to 600": [5.8, 0.287, 3.5, 0.33, 7.2], "600 to 650": [4.4, 0.288, 2.4, 0.32, 5.9], "650 to 700": [4.0, 0.281, 1.9, 0.3, 3.9], "700 to 750": [3.9, 0.288, 1.7, 0.26, 2.7], "750 to 800": [3.5, 0.233, 1.1, 0.2, 2.5], "800 to 850": [2.3, 0.2, 0.5, 0.15, 1.7], "850 to 900": [1.0, 0.087, 0.1, 0.06, 1.0], "900 to 950": [0.3, 0.09, 0.0, 0.03, 0.4], "950 to 1000": [0.1, 0.057, 0.0, 0.02, 0.2]}}, "dielectric_response": {"method": "Perturbation theory in r²SCAN+rVV10 by our DFT code, on a shifted 2×2×2 mesh, with the ions' part from the harmonic modes at Γ. One soft mode can dominate that part in a cell, so these are medians over every cell.", "known_error": "These weren't themselves checked against measurements. In 356 oxide cells both constants were a median 2% above those of a method in VASP, whose static constant erred by about 25% against measured oxides. That one was 1.6 to 1.8 times too high for five of nine films with much La or Zr, and only 0.4 to 0.6 of the four highest measured constants, those of Nb₂O₅, SrTa₂O₆, LaLuO₃ and a bismuth borate.", "electronic_dielectric_constant": 4.15, "static_dielectric_constant": 20.0, "mean_born_charges_e": {"Al": 3.06, "Hf": 4.88, "O": -2.36, "Zr": 4.99}}, "run_times": ["r²SCAN+rVV10 relaxation, perturbation theory with a field and Allen–Feldman sums in our DFT code, 6 runs (97 to 100 atoms): 504 to 749 s each on 16 vCPUs (AMD EPYC)."]}